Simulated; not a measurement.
{"material": "amorphous La₇₉Zr₂₁ oxide", "nominal_atomic_percent": {"La": 30.33, "O": 61.61, "Zr": 8.06}, "how_its_cells_were_made": "The learned potential PET-MAD-S 1.6 cooled 6 melts of about 99 atoms (starting temperature 3900 to 4400 K) at 86 to 260 K/ps, with its pressure corrected to DFT's, to 45% of their starting temperature, and then to 300 K in a few ps. VASP, in r²SCAN+rVV10 without spin, then relaxed each glass's atoms and volume at 0 K. Springs kept the hot anions from pairing. So fast a quench leaves more disorder than a real glass has, and the composition may really crystallise or unmix.", "cells": 6, "density": {"method": "The volume that VASP's r²SCAN+rVV10 gave after the learned potential's quench.", "known_error": "It was 4% from the measured density (root mean square) in 45 oxide glasses and dense films.", "g_per_cm3": 6.0}, "thermal_conductivity": {"method": "Calculated by the harmonic theory of Allen and Feldman, in r²SCAN+rVV10 without spin, by our plane-wave PAW DFT code. That relaxed each cell's atoms again at its volume, to 0.003 eV/Å, and found its force constants by perturbation theory, at 500 eV and Γ. They were interpolated to 4×4×4 wavevectors, with the long-ranged forces of the Born charges. A mode's diffusivity sums its couplings to the others by the heat flux, and we gave that sum's delta function a Gaussian's standard deviation of 0.84 to 0.86 meV, which is four spacings of the lower half of the modes. The modes have Bose–Einstein statistics, and the structure is frozen at every temperature. Anharmonicity, the long free paths of sound waves, any electrons' heat and a film's interfaces are left out.", "known_error": "It usually reads low, and it failed its check on films. For about 55 bulk oxide glasses at room temperature, it gave a median 0.8 of the measured value, and 0.65 to 1.1 for eight in ten. About a quarter of those were measured as diffusivities, which we multiplied by our own heat capacities. For 19 oxide and nitride films the median was 0.8 too, but that range was 0.5 to 1.6, and it predicted the changes between one laboratory's films no better than assuming none. In–Zn and In–Ga–Zn oxides read 0.45 to 0.75, and no oxide of Hf or Zr could be checked. Other temperatures are nearly unchecked, and the cold values can be much lower still, as Si₃N₄'s was at 100 K.", "numerical_tests": "In tests on three to fourteen oxide cells each, other k-points, a higher cutoff or HSE06 moved the value at 300 K by under 2%. Twice the atoms moved Al₂O₃'s by 2%, and SiO₂'s by −1 ± 8%. VASP's force constants, with our own sum, agreed within 3% in two cells.", "cautions": ["Some of these results are doubtful; see the notes after them."], "at_300_k_w_per_m_k": 0.74, "its_standard_error_over_the_cells": 0.008, "by_cell_at_300_k_w_per_m_k": {"1": 0.714, "2": 0.737, "3": 0.76, "4": 0.724, "5": 0.768, "6": 0.737}, "thermal_diffusivity_at_300_k_mm2_per_s": 0.349, "by_temperature_w_per_m_k": {"100 K": 0.429, "150 K": 0.562, "200 K": 0.648, "250 K": 0.703, "300 K": 0.74, "400 K": 0.782, "500 K": 0.804, "600 K": 0.817}, "notes_on_the_results": {"cautions": ["In cell 2, some interpolated modes away from Γ are imaginary, and are left out."]}}, "minimum_thermal_conductivity": {"method": "Cahill and Pohl's formula, for comparison, with the speeds of sound from Voigt's averages of VASP's r²SCAN+rVV10 elastic constants. For those a learned potential proposed how the ions follow a strain.", "known_error": "For about 75 oxides and nitrides, the value at 300 K was a median 1.0 times the measured one, and 0.7 to 1.6 for eight in ten. Such cells' Young's moduli average about a fifth under the measured ones, so the speeds are probably a tenth low.", "longitudinal_and_transverse_speeds_km_per_s": [4.53, 2.28], "at_300_k_w_per_m_k": 0.72, "at_high_temperature_w_per_m_k": 0.78}, "thermodynamics": {"method": "Our harmonic sums over the same r²SCAN+rVV10 modes of our DFT code, at constant volume.", "known_error": "They weren't checked against measurements. They leave out anharmonicity, expansion, the glass transition and the configurational entropy.", "heat_capacity_j_per_g_k": {"100 K": 0.177, "150 K": 0.25, "200 K": 0.299, "250 K": 0.332, "300 K": 0.353, "400 K": 0.379, "500 K": 0.393, "600 K": 0.401}, "vibrational_entropy_at_300_k_j_per_k_and_mole_of_atoms": 25.4, "zero_point_energy_mev_per_atom": 51.6}, "vibrations": {"method": "Our sums over the same harmonic r²SCAN+rVV10 modes and Allen–Feldman diffusivities of our DFT code, with the cells pooled. A participation ratio is 1 where all atoms share a mode's energy equally.", "known_error": "They weren't checked against measurements. In four cells of various glasses, VASP's wavenumbers agreed within about 5 cm⁻¹ (root mean square). So small a cell describes the lowest band poorly, and overstates a localised mode's participation ratio.", "columns": ["per cent of the modes", "their mean diffusivity in mm²/s", "per cent of the conductivity at 300 K", "their mean participation ratio at Γ", "per cent of the infrared intensity at Γ, by the Born charges of every cell"], "by_wavenumber_per_cm": {"0 to 50": [3.2, 0.727, 7.9, 0.2, 0.3], "50 to 100": [11.6, 0.491, 19.1, 0.27, 1.8], "100 to 150": [12.8, 0.417, 17.6, 0.32, 4.2], "150 to 200": [10.9, 0.321, 11.2, 0.4, 10.3], "200 to 250": [10.3, 0.263, 8.4, 0.41, 15.9], "250 to 300": [10.6, 0.284, 8.9, 0.37, 20.8], "300 to 350": [9.9, 0.302, 8.4, 0.36, 19.4], "350 to 400": [7.8, 0.285, 5.8, 0.33, 9.2], "400 to 450": [6.0, 0.249, 3.6, 0.28, 6.4], "450 to 500": [5.0, 0.276, 3.1, 0.31, 4.1], "500 to 550": [4.6, 0.317, 3.0, 0.31, 3.0], "550 to 600": [3.4, 0.306, 2.0, 0.26, 2.2], "600 to 650": [1.7, 0.216, 0.6, 0.16, 1.2], "650 to 700": [1.5, 0.069, 0.2, 0.1, 0.7], "700 to 750": [0.8, 0.024, 0.0, 0.05, 0.4]}}, "dielectric_response": {"method": "Perturbation theory in r²SCAN+rVV10 by our DFT code, on a shifted 2×2×2 mesh, with the ions' part from the harmonic modes at Γ. One soft mode can dominate that part in a cell, so these are medians over every cell.", "known_error": "These weren't themselves checked against measurements. In 356 oxide cells both constants were a median 2% above those of a method in VASP, whose static constant erred by about 25% against measured oxides. That one was 1.6 to 1.8 times too high for five of nine films with much La or Zr, and only 0.4 to 0.6 of the four highest measured constants, those of Nb₂O₅, SrTa₂O₆, LaLuO₃ and a bismuth borate.", "electronic_dielectric_constant": 4.29, "static_dielectric_constant": 25.5, "mean_born_charges_e": {"La": 4.09, "O": -2.64, "Zr": 4.79}}, "notes_on_the_results": {"remarks": ["1 of the 6 melts showed Bragg peaks at first, and ended amorphous only when cooled again, faster."]}, "run_times": ["r²SCAN+rVV10 relaxation, perturbation theory with a field and Allen–Feldman sums in our DFT code, 6 runs (99 atoms): 728 to 982 s each on 16 vCPUs (AMD EPYC)."]}